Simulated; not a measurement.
{"formula": "Sc5Mo", "space_group": "Cm", "property": "plasma frequency and Fermi velocity", "method": {"name": "r²SCAN", "program": "The DFT code and BoltzTraP2 26.3.1", "known_error": "In our tests on 28 metals, its plasma frequencies missed the measured ones by 13% in the median and were mostly too high, most of all in the magnets Fe and FeSn, at 1.7 and 2.6 times the measured."}, "notes": ["BoltzTraP2 interpolated the bands from 574 irreducible k-points. The sums over the Fermi surface are at 300 K, without spin–orbit coupling. The plasma frequency is Drude's, unscreened. All electrons are taken to have one mean free path λ, which isn't calculated. Correlations that make electrons heavier are left out.", "These are the figures of the magnetic order that is given, and can change much with that order."], "caution": "The crystal's structure or ground state is in some doubt; see the notes after the results.", "values": {"plasma_frequency_eV": 0.88, "rms_fermi_velocity_1e5_m_per_s": 1.05, "resistivity_times_mean_free_path_1e-16_ohm_m2": 72.4, "lowest_plasma_frequency_eV": 0.62, "highest_plasma_frequency_eV": 1.06, "resistivity_times_mean_free_path_along_best_axis_1e-16_ohm_m2": 53.0, "resistivity_times_mean_free_path_along_worst_axis_1e-16_ohm_m2": 127}, "structure": {"cell": {"a": 11.313, "b": 3.55, "c": 7.202, "beta": 108.33}, "sites": [["Sc", "2a", 0, 0, 0], ["Sc", "2a", -0.0051, 0, 0.579], ["Sc", "2a", 0.2809, 0, 0.7263], ["Sc", "2a", 0.3288, 0, 0.1768], ["Sc", "2a", 0.6549, 0, 0.3423], ["Mo", "2a", 0.6598, 0, 0.924]], "relaxed_in": "r²SCAN", "starting_structure": "a calculated one from the Alexandria database"}, "ground_state": {"method": "r²SCAN", "program": "dft", "energy_above_hull_meV_per_atom": 116, "magnetic_order": "antiferromagnetic", "kind_of_order_is_decided_in_this_method": false}, "notes_on_the_results": {"notes": ["The plasma frequency is 1.06 eV along b, 0.89 at 9° from c and 0.62 at 9° from the normal to the bc plane, with a root mean square of 0.88. On their own k-mesh, these sums have 0.61 states per eV and atom at the Fermi level.", "The resistivity times λ is 53.0 × 10⁻¹⁶ Ω m² along b, 68.1 at 10° from c and 127 at 10° from the normal to the bc plane, with a harmonic mean of 72.4.", "The remaining notes are on the crystal's structure and ground state.", "The magnetic order is undecided, since the lowest states are too close to rank with confidence. DFT often gives a metal weak moments that the real one lacks, so this one's may not be real."]}, "run_times": {"this_property": ["r²SCAN single point with band energies, 5 runs (12 atoms, 392 k-points, spin-polarised): from 50 s (bands at 221 k-points) to 3.3 min (bands at 574 k-points) on 16 vCPUs, summing to 10 min.", "BoltzTraP2, band interpolation and Boltzmann transport, 3 runs (12 atoms, 22 bands): from 4 s (88 irreducible k-points) to 5 s (574 irreducible k-points) on 4 vCPUs (AMD EPYC), summing to 13 s.", "Together these used 2.8 vCPU-hours."]}}